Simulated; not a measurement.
{"formula": "C16H14F2N2O2", "space_group": "P-1", "property": "band gap", "method": {"name": "HSE06, without phonons or spin–orbit coupling, but for the values that name the coupling", "program": "dft", "known_error": "In our tests on crystals of molecules or rare-gas atoms, HSE06's gap was 2 to 4.6 eV narrower than our G₀W₀'s and 3.8 narrower than one measured band gap, though 0.3 above one edge of absorption."}, "notes": ["HSE06's band edges were sought on its k-mesh, at points where the ground state's bands lie at or near their edges, and where its own levels pointed to a narrower gap. So a place that symmetry doesn't fix is usually taken from those bands, and is only rough.", "Coordinates of k are in the reciprocal axes of the conventional cell."], "structure": {"cell": {"a": 4.991, "b": 11.275, "c": 12.035, "alpha": 87.4, "beta": 89.43, "gamma": 78.43}, "sites": [["C", "2i", 0.0193, 0.4743, 0.3501], ["C", "2i", 0.0157, 0.3235, 0.0778], ["C", "2i", 0.0652, 0.1523, 0.961], ["C", "2i", 0.0967, 0.5763, 0.7478], ["C", "2i", 0.1217, 0.78, 0.1134], ["C", "2i", 0.1328, 0.2031, 0.0575], ["C", "2i", 0.1753, 0.6098, 0.9961], ["C", "2i", 0.2445, 0.6613, 0.0916], ["C", "2i", 0.2391, 0.1276, 0.6255], ["C", "2i", 0.2468, 0.141, 0.2626], ["C", "2i", 0.251, 0.1141, 0.5113], ["C", "2i", 0.3308, 0.129, 0.139], ["C", "2i", 0.3885, 0.2027, 0.6749], ["C", "2i", 0.4149, 0.1762, 0.4461], ["C", "2i", 0.4328, 0.7493, 0.5048], ["C", "2i", 0.4465, 0.7363, 0.3906], ["H", "2i", 0.0207, 0.5775, 0.5749], ["H", "2i", 0.0901, 0.4324, 0.6411], ["H", "2i", 0.1142, 0.0775, 0.6756], ["H", "2i", 0.1555, 0.0591, 0.9452], ["H", "2i", 0.1381, 0.0549, 0.4726], ["H", "2i", 0.1732, 0.8209, 0.1877], ["H", "2i", 0.2386, 0.4706, 0.3431], ["H", "2i", 0.2645, 0.5169, 0.9784], ["H", "2i", 0.2891, 0.3797, 0.1872], ["H", "2i", 0.3057, 0.7025, 0.557], ["H", "2i", 0.328, 0.678, 0.353], ["H", "2i", 0.392, 0.608, 0.1493], ["H", "2i", 0.3757, 0.2132, 0.764], ["H", "2i", 0.3765, 0.8272, 0.704], ["O", "2i", 0.018, 0.1265, 0.2901], ["O", "2i", 0.3422, 0.5776, 0.7553], ["N", "2i", 0.0891, 0.3775, 0.174], ["N", "2i", 0.441, 0.1634, 0.3303], ["F", "2i", 0.3614, 0.0083, 0.1194], ["F", "2i", 0.4145, 0.8439, 0.8767]], "relaxed_in": "r²SCAN+rVV10", "starting_structure": "a measured one from the Crystallography Open Database"}, "values": {"band_gap_eV": 4.52, "gap_type": "indirect, but nearly direct", "valence_top_at": "zone-boundary point k = (0, 0.5, 0.5)", "conduction_bottom_at": "near k = (0.13, 0.46, −0.17)", "least_direct_gap_eV": 4.54, "least_direct_gap_at": "zone-boundary point k = (0, 0.5, 0)", "band_gap_with_spin_orbit_eV": 4.52}, "ground_state": {"method": "r²SCAN+rVV10", "program": "dft", "energy_above_hull_meV_per_atom": 238, "band_gap_eV": 3.72, "magnetic_order": "none"}, "notes_on_the_results": {"notes": ["At their nearest, the two edges' k-points lie 0.25 Å⁻¹ apart.", "Spin–orbit coupling doesn't change the gap in r²SCAN on this structure, and so is taken not to change HSE06's."]}, "run_times": {"this_property": ["HSE06 single point with band energies (72 atoms, 12 k-points, bands at 5 k-points): 67 s on 32 vCPUs (Intel Xeon).", "r²SCAN single point, 2 runs (72 atoms): 14 s (16 k-points) and 15 s (72 k-points) on 16 vCPUs.", "r²SCAN single point with band energies, 2 runs (72 atoms, 16 k-points): 41 s (bands at 61 k-points) and 54 s (bands at 81 k-points) on 16 vCPUs (Intel Xeon).", "r²SCAN+SOC single point with band energies (72 atoms, 16 k-points, with a search for the band edges over many further k-points): 57 s on 16 vCPUs (Intel Xeon).", "Together these used 84 vCPU-minutes.", "Of these, the runs added for a study of the band edges with spin–orbit coupling (methods run: r²SCAN, r²SCAN+SOC) used 48 vCPU-minutes.", "A calculation may also rest on runs that weren't added for it."]}}